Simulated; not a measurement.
{"formula": "LiBaErS3", "space_group": "Cmcm", "property": "effective masses", "method": {"name": "r²SCAN without spin–orbit coupling or phonons, as the bare bands' conductivity masses, averaged over each edge's carriers at 300 K", "program": "Our DFT code and BoltzTraP2 26.3.1", "known_error": "We have no test with 4f electrons in the core, and in our tests against HSE06 with spin–orbit coupling, r²SCAN's mean masses were 8% off for the electrons of 12 semiconductors and 13% off for the holes of nine, which were mostly too light."}, "notes": ["A carrier's mass is the harmonic mean over directions.", "The distance to the next band is the least at one k-point, among the states within 0.1 eV of the edge.", "Real 4f levels, which are left out, can lie within the gap, and then take the place of a band edge.", "Coordinates of k are in the reciprocal axes of the conventional cell.", "The remaining notes are on the crystal's structure and ground state.", "Er is calculated as trivalent, with its 4f electrons held in the core, so their moment and levels are left out. Its PAW file is pslibrary's, regenerated with an added f projector that was set by agreement with VASP.", "The gap in r²SCAN is usually too narrow, but the 4f levels that are left out, above all Pr's and Tb's, can really lie inside a wide gap, and make the real one narrower still."], "structure": {"cell": {"a": 4.064, "b": 13.492, "c": 10.196}, "sites": [["Li", "4c", 0, 0.4704, 0.25], ["Ba", "4c", 0, 0.7445, 0.25], ["Er", "4a", 0, 0, 0], ["S", "4c", 0, 0.0649, 0.25], ["S", "8f", 0, 0.3706, 0.0591]], "relaxed_in": "r²SCAN", "starting_structure": "a calculated one, made by putting other elements into a structure from the Materials Project or the Crystallography Open Database and relaxing it with the learned potential PET-OMat"}, "values": {"electron_mass_mₑ": 0.48, "electron_masses_by_direction_mₑ": {"along a": 0.31, "along b": 0.59, "along c": 0.81}, "electron_density_of_states_mass_mₑ": 0.52, "effective_density_of_conduction_states_at_300_K_per_cm3": 9.4e+18, "conduction_bottom_at": "zone-boundary point k = (0, 1, 0)", "distance_to_the_next_conduction_band_eV": 0.69, "hole_mass_mₑ": 0.96, "hole_masses_by_direction_mₑ": {"along c": 0.61, "along a": 1.3, "along b": 1.4}, "hole_density_of_states_mass_mₑ": 1.3, "effective_density_of_valence_states_at_300_K_per_cm3": 3.8e+19, "valence_top_at": "Γ", "distance_to_the_next_valence_band_eV": 0.0}, "ground_state": {"method": "r²SCAN", "program": "our DFT code", "energy_above_hull_meV_per_atom": 0, "magnetic_order_without_4f_moments": "none"}, "run_times": {"this_property": ["Our DFT code, r²SCAN single point with band energies (12 atoms, 48 k-points, bands at 48 k-points): 30 s on 4 vCPUs (Intel Xeon).", "Our DFT code, r²SCAN single point with band energies, 5 runs (12 atoms, 48 k-points): from 11 s (bands at 247 k-points) to 20 s (bands at 320 k-points) on 16 vCPUs (Intel Xeon), summing to 73 s.", "BoltzTraP2, band interpolation and Boltzmann transport (12 atoms, 7 bands, 663 irreducible k-points): 16 s on 4 vCPUs (AMD EPYC).", "Together these used 23 vCPU-minutes."]}}